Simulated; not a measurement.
{"formula": "BaMgTe2", "space_group": "Pnma", "property": "point defect", "of": {"defect": "interstitial H"}, "method": {"name": "r²SCAN+rVV10 supercell at one k-point, searched from several starting structures in PBEsol, corrected for its size, and set against HSE06's band edges", "program": "VASP 6.6.1, with our DFT code for the band edges and the permittivity, and pydefect 0.10.1 for the correction", "known_error": "Hydrogen's levels were 0.07 eV from measured ones on average in eight semiconductors; formation energies were 0.5 eV off for Schottky and Frenkel pairs, nearly all in halides, and a like calculation of neutral oxygen vacancies was 0.8 eV off."}, "notes": ["Charges from +1 to −1 were calculated, in a supercell of 64 atoms whose images lie 12.2 Å apart. There, at one mean-value k-point, away from Γ, VASP relaxed twelve defect structures with PBEsol, and then, with r²SCAN+rVV10, the best at each charge that the defect held. A relaxation stops, often at its first step in the second functional, once it is predicted to gain under 4 meV more in the first or 8 meV in the second, and that gain is counted. One that runs out of steps may have up to 50 meV left. The size correction (after Kumagai and Oba) uses a static permittivity of 11 to 25 by axis.", "H₂ is taken as no richer than at 1000 K and 1 bar, and all else is at 0 K.", "Only its likeliest places were calculated, so a lower one may have been missed. Only the nearest neighbours are listed, so longer bonds may be left out.", "The remaining notes are on the crystal's structure and ground state.", "The gap in r²SCAN+rVV10 is typically 20 to 30% too narrow, by our tests.", "With spin–orbit coupling a gap in r²SCAN+rVV10 is usually too narrow, so it needn't be nearer the real one than the gap without."], "caution": "Some of these results are doubtful; see the notes after them.", "structure": {"cell": {"a": 8.009, "b": 4.632, "c": 14.987}, "sites": [["Ba", "4c", 0.1248, 0.25, 0.1408], ["Mg", "4c", 0.4112, 0.25, 0.8927], ["Te", "4c", 0.1259, 0.25, 0.7535], ["Te", "4c", 0.2201, 0.25, 0.4765]], "relaxed_in": "r²SCAN+rVV10", "starting_structure": "a calculated one from the Alexandria database"}, "values": {"host_band_gap_eV": 1.95, "stable_charges": [1, -1], "transition_levels": [{"charges": "+1/-1", "above_valence_band_eV": 0.81, "below_conduction_band_eV": 1.14}], "formation_energy_with_fermi_level_at_valence_band_top_eV": {"+1": 0.83, "-1": 2.44}, "formation_energy_with_fermi_level_in_mid_gap_eV": 1.47, "growth_for_these_energies": {"favours_the_defect": "most", "chemical_potentials_from_elements_at_0_K_eV": {"H": -0.71}, "in_equilibrium_with": ["H₂ gas at 1000 K and 1 bar"]}}, "ground_state": {"method": "r²SCAN+rVV10", "program": "our DFT code", "energy_above_hull_meV_per_atom": 37, "magnetic_order": "none"}, "notes_on_the_results": {"notes": ["Aligned by the mean electrostatic potential, HSE06's valence-band top lies 0.27 eV below r²SCAN+rVV10's, and its conduction-band bottom 0.14 eV above r²SCAN+rVV10's, whose gap is 1.55 eV with the supercell's settings. These values leave out spin–orbit coupling, which narrows the ground state's gap by 0.12 eV. Unless it is said below, a deep level stays put while those edges move, so its depth changes by that edge's shift.", "The level (+1/−1) takes more than one electron at once (negative U), and there the charge 0 lies 0.39 eV higher with its hole self-trapped (and its self-interaction taken out).", "At a charge of +1, it has 1 Te at 1.79 Å. At a charge of −1, it has 2 Mg at 1.98 Å and 1 Ba at 2.81 Å.", "The following capture's numbers are only for information, and aren't settled, since one of its two states is never stable. At a charge of 0 the defect can capture an electron from the conduction-band bottom, which frees 1.53 eV. The atoms then move, by 6.9 amu^½ Å in mass-weighted distance, and give 0.71 eV to phonons, so the emission peaks at 0.83 eV. Of that relaxation, 0.15 eV is the correction for the cell's size, mostly for the ions' polarisation beyond it. The motion and its forces are only those within the cell. By the forces that set off that motion, the phonons' mean energy is 20 meV, and so the Huang–Rhys factor is 36. That makes the band 0.28 eV wide at half its height in the cold, and 0.46 eV at 300 K. The two states' parabolas cross 0.24 eV up, which is the classical barrier to capture without light. Any error in HSE06's gap passes into these energies. This capture is at the level (0/−1), 0.42 eV above the valence-band top and 1.53 eV below the conduction-band bottom. That isn't among the levels above, since the state at a charge of 0 misses being stable by 0.39 eV where it comes nearest. In that state the hole traps itself. It is shared by two Te, which close from 3.95 to 3.52 Å and hold 34% and 31% of its orbital.", "With the Fermi level at the valence-band top, the formation energy is 2.03 eV at a charge of 0. By these runs that charge is never stable."]}, "run_times": {"this_property": ["Our DFT code, r²SCAN single point, 2 runs (16 atoms): 25 s (24 k-points) and 34 s (72 k-points) on 4 vCPUs (Intel Xeon).", "Our DFT code, r²SCAN single point with band energies (16 atoms, 24 k-points, bands at 86 k-points): 40 s on 4 vCPUs (Intel Xeon 6975P-C).", "Our DFT code, r²SCAN single point with band energies (16 atoms, 24 k-points, bands at 7 k-points): 5 s on 16 vCPUs (AMD EPYC).", "Our DFT code, HSE06 single point (16 atoms, 30 k-points): 90 s on 32 vCPUs (AMD EPYC).", "Our DFT code, r²SCAN single point with band energies (16 atoms, 32 k-points, bands at 4 k-points): 21 s on 4 vCPUs (AMD EPYC).", "Our DFT code, r²SCAN DFPT Γ-point phonons, permittivity and Born charges with their ground state (16 atoms, 30 k-points, further k-points of its own for the field's response): 86 s on 16 vCPUs (AMD EPYC).", "pydefect, finite-size charge corrections, 20 runs: 2 to 3 s each on 4 vCPUs (Intel Xeon), summing to 44 s.", "Its runs, timed or not, include those on the perfect crystal, and any on an element, but not those behind its hull of competing phases."]}}